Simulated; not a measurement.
{"formula": "Ac6AsP5", "space_group": "C2/m", "property": "electric field gradients and quadrupole couplings", "method": {"name": "r²SCAN+rVV10", "program": "dft", "known_error": "In our tests on 74 crystals, 83 quadrupole couplings of various elements lay typically 10% from the measured ones, and within 25% four times in five, though small ones can be far off."}, "notes": ["The gradients are for atoms at rest. Vzz is the tensor's principal value of largest size. A coupling is the size of eQVzz/h, for the isotope's tabulated quadrupole moment Q (Stone, IAEA, INDC(NDS)-0833, 2021). A site's number counts its element's sites in the structure's order.", "We haven't compared a gradient at Ac1 and Ac2 with measurement, so the known error doesn't cover it.", "The values leave out spin–orbit coupling."], "caution": "The crystal's structure or ground state is in some doubt; see the notes after the results.", "structure": {"cell": {"a": 7.729, "b": 13.388, "c": 7.73, "beta": 109.48}, "sites": [["Ac", "4i", 0.2525, 0, 0.748], ["Ac", "8j", 0.2479, 0.3317, 0.7486], ["As", "2a", 0, 0, 0], ["P", "2d", 0, 0.5, 0.5], ["P", "4g", 0, 0.3333, 0], ["P", "4h", 0, 0.1662, 0.5]], "relaxed_in": "r²SCAN+rVV10", "starting_structure": "a calculated one from the Alexandria database"}, "values": {"sites": {"Ac1": {"Vzz_1e21_V_per_m2": -0.65, "asymmetry": 0.12}, "Ac2": {"Vzz_1e21_V_per_m2": -0.7, "asymmetry": 0.12}, "As": {"Vzz_1e21_V_per_m2": 0.076, "asymmetry": 0.18, "Vzz_axis": "towards a neighbouring Ac", "isotope": "75As", "quadrupole_coupling_size_MHz": 0.571, "highest_NQR_line_MHz": 0.287}, "P1": {"Vzz_1e21_V_per_m2": -0.25, "asymmetry": 0.59}, "P2": {"Vzz_1e21_V_per_m2": 0.065, "asymmetry": 0.32}, "P3": {"Vzz_1e21_V_per_m2": 0.149, "asymmetry": 0.16}}}, "ground_state": {"method": "r²SCAN+rVV10", "program": "dft", "energy_above_hull_meV_per_atom": 1, "magnetic_order": "none"}, "notes_on_the_results": {"notes": ["By Löwdin's projections, As's p orbital along the axis of Vzz holds 1.29 electrons, and the two across it 1.29 each on average. These counts move charge from anions to cations, so they compare only between sites with like neighbours, and to about 0.03 electron. In our tests an imbalance of under 0.2 electron followed the gradient poorly.", "The remaining notes are on the crystal's structure and ground state.", "In r²SCAN+rVV10, a gap as narrow as this crystal's is often half the real one, or less."]}, "run_times": {"this_property": ["r²SCAN+rVV10 single point with electric field gradients (12 atoms, 5×5×5 k-mesh): 15 s on 16 vCPUs (Intel Xeon).", "r²SCAN+rVV10 single point (12 atoms, 5×5×5 k-mesh): 25 s on 16 vCPUs (Intel Xeon).", "Together these used 11 vCPU-minutes."]}}